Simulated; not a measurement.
{"series": "The ions of RuBrₙ(CO), in the gas", "what_changes": "the number of Br ligands, n", "about": "These values are gathered from the members' own records, and the series may have further members that aren't given here. A pair of members is compared in the methods that have both. The methods disagree on it if two put it in opposite orders, each by more than any stated margin, and it's otherwise too close to tell if one is within that margin. Signs are counted likewise. A percentage is null where the mean size is within the margin. Agreement between methods doesn't show that they're right.", "quantities": [{"quantity": "the vertical ionisation energy, in eV", "methods_and_checks": ["Single points in PySCF, in a triple-zeta basis with diffuse functions (quadruple zeta for CCSD(T)), on ωB97X-D3(BJ) structures, with a shared spin–orbit shift and, unless the value is vertical, zero-point energy. A member may never have been made. The check that follows covers only the members that are marked as within it. On 24 measured vertical ionisation energies of transition metals' compounds (d⁰ and d¹⁰ halides and oxides, metallocenes and two carbonyls), ωB97M-V is off by a mean of 0.22 eV (2.3%), which passes the limit of 5% that was set beforehand, as do its trends."], "members": [{"member": "Ru(CO)", "ωB97M-V": 7.68, "PBE0-D3(BJ)": 7.75, "r²SCAN-D4": 7.87, "B2GP-PLYP-D3(BJ)": 7.85, "CCSD(T)": 7.7}, {"member": "RuBr2(CO)", "ωB97M-V": 9.33, "PBE0-D3(BJ)": 9.06, "r²SCAN-D4": 8.85, "B2GP-PLYP-D3(BJ)": 9.03, "CCSD(T)": 9.15}], "agreement": {"margin": 0.05, "all methods": {"on_each_member's_sign": {"agree": 2, "disagree": 0}, "on_each_pair's_order": {"agree": 1, "disagree": 0}}, "PBE0-D3(BJ) against ωB97M-V": {"on_each_member's_sign": {"agree": 2, "disagree": 0}, "on_each_pair's_order": {"agree": 1, "disagree": 0}, "mean_difference": -0.1, "mean_absolute_difference_as_percent_of_the_mean_size": 2.0, "mean_absolute_difference_in_changes_between_members_as_percent_of_their_mean_size": 20.6}, "r²SCAN-D4 against ωB97M-V": {"on_each_member's_sign": {"agree": 2, "disagree": 0}, "on_each_pair's_order": {"agree": 1, "disagree": 0}, "mean_difference": -0.145, "mean_absolute_difference_as_percent_of_the_mean_size": 3.9, "mean_absolute_difference_in_changes_between_members_as_percent_of_their_mean_size": 40.6}, "B2GP-PLYP-D3(BJ) against ωB97M-V": {"on_each_member's_sign": {"agree": 2, "disagree": 0}, "on_each_pair's_order": {"agree": 1, "disagree": 0}, "mean_difference": -0.065, "mean_absolute_difference_as_percent_of_the_mean_size": 2.8, "mean_absolute_difference_in_changes_between_members_as_percent_of_their_mean_size": 28.5}, "CCSD(T) against ωB97M-V": {"on_each_member's_sign": {"agree": 2, "disagree": 0}, "on_each_pair's_order": {"agree": 1, "disagree": 0}, "mean_difference": -0.08, "mean_absolute_difference_as_percent_of_the_mean_size": 1.2, "mean_absolute_difference_in_changes_between_members_as_percent_of_their_mean_size": 12.1}}}, {"quantity": "the adiabatic ionisation energy, in eV", "methods_and_checks": ["Single points in PySCF, in a triple-zeta basis with diffuse functions (quadruple zeta for CCSD(T)), on ωB97X-D3(BJ) structures, with a shared spin–orbit shift and, unless the value is vertical, zero-point energy. A member may never have been made. Each ion has the lowest form that any start reached. Other isomers weren't searched for, and may lie lower. The check that follows covers only the members that are marked as within it. On 23 measured adiabatic ionisation energies of transition metals' compounds (small oxides, carbonyls, Cp compounds and three monofluorides), ωB97M-V is off by a mean of 0.22 eV (2.9%), which passes the limit of 5% that was set beforehand, as do its trends."], "members": [{"member": "Ru(CO)", "ωB97M-V": 7.4, "PBE0-D3(BJ)": 7.59, "r²SCAN-D4": 7.8, "B2GP-PLYP-D3(BJ)": 7.68, "CCSD(T)": 7.53}, {"member": "RuBr2(CO)", "note": "The methods disagree on the spin of RuBr2(CO)⁺: the doublet is lower in B2GP-PLYP-D3(BJ), by up to 0.06 eV. The relaxed RuBr2(CO)⁺ is taken as the quartet in every method.", "ωB97M-V": 9.07, "PBE0-D3(BJ)": 8.9, "r²SCAN-D4": 8.8, "B2GP-PLYP-D3(BJ)": 8.89, "CCSD(T)": 8.99}], "agreement": {"margin": 0.05, "all methods": {"on_each_member's_sign": {"agree": 2, "disagree": 0}, "on_each_pair's_order": {"agree": 1, "disagree": 0}}, "PBE0-D3(BJ) against ωB97M-V": {"on_each_member's_sign": {"agree": 2, "disagree": 0}, "on_each_pair's_order": {"agree": 1, "disagree": 0}, "mean_difference": 0.01, "mean_absolute_difference_as_percent_of_the_mean_size": 2.2, "mean_absolute_difference_in_changes_between_members_as_percent_of_their_mean_size": 21.6}, "r²SCAN-D4 against ωB97M-V": {"on_each_member's_sign": {"agree": 2, "disagree": 0}, "on_each_pair's_order": {"agree": 1, "disagree": 0}, "mean_difference": 0.065, "mean_absolute_difference_as_percent_of_the_mean_size": 4.1, "mean_absolute_difference_in_changes_between_members_as_percent_of_their_mean_size": 40.1}, "B2GP-PLYP-D3(BJ) against ωB97M-V": {"on_each_member's_sign": {"agree": 2, "disagree": 0}, "on_each_pair's_order": {"agree": 1, "disagree": 0}, "mean_difference": 0.05, "mean_absolute_difference_as_percent_of_the_mean_size": 2.8, "mean_absolute_difference_in_changes_between_members_as_percent_of_their_mean_size": 27.5}, "CCSD(T) against ωB97M-V": {"on_each_member's_sign": {"agree": 2, "disagree": 0}, "on_each_pair's_order": {"agree": 1, "disagree": 0}, "mean_difference": 0.025, "mean_absolute_difference_as_percent_of_the_mean_size": 1.3, "mean_absolute_difference_in_changes_between_members_as_percent_of_their_mean_size": 12.6}}}, {"quantity": "the adiabatic electron affinity, in eV", "methods_and_checks": ["Single points in PySCF, in a triple-zeta basis with diffuse functions (quadruple zeta for CCSD(T)), on ωB97X-D3(BJ) structures, with a shared spin–orbit shift and, unless the value is vertical, zero-point energy. A member may never have been made. Each ion has the lowest form that any start reached. Other isomers weren't searched for, and may lie lower. The check that follows covers only the members that are marked as within it. On 36 measured adiabatic electron affinities of transition metals' compounds (mostly oxides and carbonyls, with only two halides), ωB97M-V is off by a mean of 0.20 eV (9.8%), which passes the limit of 12% that was set beforehand, as do its trends."], "members": [{"member": "Ru(CO)", "note": "ωB97M-V is 0.42 eV from CCSD(T) for this value, so the main value is unsure. In the reference determinant of CCSD(T), Ru(CO)⁻ is a mixture of spins (⟨S²⟩ is 1.14, against 0.75 for a pure doublet), which makes CCSD(T) and B2GP-PLYP-D3(BJ) less sure.", "ωB97M-V": 0.92, "PBE0-D3(BJ)": 1.03, "r²SCAN-D4": 1.2, "B2GP-PLYP-D3(BJ)": 1.07, "CCSD(T)": 1.33}, {"member": "RuBr2(CO)", "ωB97M-V": 3.23, "PBE0-D3(BJ)": 3.11, "r²SCAN-D4": 3.14, "B2GP-PLYP-D3(BJ)": 3.41, "CCSD(T)": 3.36}], "agreement": {"margin": 0.05, "all methods": {"on_each_member's_sign": {"agree": 2, "disagree": 0}, "on_each_pair's_order": {"agree": 1, "disagree": 0}}, "PBE0-D3(BJ) against ωB97M-V": {"on_each_member's_sign": {"agree": 2, "disagree": 0}, "on_each_pair's_order": {"agree": 1, "disagree": 0}, "mean_difference": -0.005, "mean_absolute_difference_as_percent_of_the_mean_size": 5.5, "mean_absolute_difference_in_changes_between_members_as_percent_of_their_mean_size": 10.0}, "r²SCAN-D4 against ωB97M-V": {"on_each_member's_sign": {"agree": 2, "disagree": 0}, "on_each_pair's_order": {"agree": 1, "disagree": 0}, "mean_difference": 0.095, "mean_absolute_difference_as_percent_of_the_mean_size": 8.9, "mean_absolute_difference_in_changes_between_members_as_percent_of_their_mean_size": 16.0}, "B2GP-PLYP-D3(BJ) against ωB97M-V": {"on_each_member's_sign": {"agree": 2, "disagree": 0}, "on_each_pair's_order": {"agree": 1, "disagree": 0}, "mean_difference": 0.165, "mean_absolute_difference_as_percent_of_the_mean_size": 8.0, "mean_absolute_difference_in_changes_between_members_as_percent_of_their_mean_size": 1.3}, "CCSD(T) against ωB97M-V": {"on_each_member's_sign": {"agree": 2, "disagree": 0}, "on_each_pair's_order": {"agree": 1, "disagree": 0}, "mean_difference": 0.27, "mean_absolute_difference_as_percent_of_the_mean_size": 13.0, "mean_absolute_difference_in_changes_between_members_as_percent_of_their_mean_size": 12.1}}}, {"quantity": "the peak of the total cross section for ionisation by electrons, in Å²", "methods_and_checks": ["The binary-encounter-Bethe (BEB) model, on PySCF's Hartree–Fock orbitals with its threshold moved to DFT's ionisation energy, or on G₀W₀'s levels from ωB97X-D3(BJ). Both have core potentials beyond Ne. On 1 measured peak cross section of a transition metal's compound, BEB on Hartree–Fock's levels is off by 0.30 Å² (2.0%), but that is too few to judge."], "members": [{"member": "Ru(CO)", "BEB on Hartree–Fock's levels": 9.43, "BEB on G₀W₀'s levels": 11.1}, {"member": "RuBr2(CO)", "BEB on Hartree–Fock's levels": 14.4, "BEB on G₀W₀'s levels": 17.0}], "agreement": {"BEB on G₀W₀'s levels against BEB on Hartree–Fock's levels": {"on_each_member's_sign": {"agree": 2, "disagree": 0}, "on_each_pair's_order": {"agree": 1, "disagree": 0}, "mean_difference": 2.13, "mean_absolute_difference_as_percent_of_the_mean_size": 17.9, "mean_absolute_difference_in_changes_between_members_as_percent_of_their_mean_size": 18.7}}}, {"quantity": "the mean static electronic polarisability, in Å³", "methods_and_checks": ["ωB97M-V without its VV10 term, in PySCF, with all electrons in x2c-TZVPPall and diffuse functions. The polarisability is the electronic part alone, from the dipole in small static fields. The check that follows covers only the members that are marked as within it. On 16 measured polarisabilities (of hydrides, halides, three metallocenes and OsO4), ωB97M-V is off by a mean of 0.31 Å³ (3.6%), which passes the limit of 6% that was set beforehand, as do its trends."], "members": [{"member": "Ru(CO)", "ωB97M-V": 8.11}, {"member": "RuBr2(CO)", "ωB97M-V": 14.9}]}]}